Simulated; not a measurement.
{"formula": "YScMgGa", "space_group": "F-43m", "property": "relaxed structure and formation energy", "method": {"name": "r²SCAN", "program": "dft", "known_error": "On alloys and other crystals with few anions or none in our tests, it missed measured formation enthalpies by 0.05 eV per atom and volumes by 1.5% on average. Its competing phases and elements may have used any of our builds. Put on one zero, their energies agreed within 0.13 meV per atom in nine of ten, but about one magnetic run in fifty ended in another state."}, "notes": ["A learned potential took the relaxation's first steps, and DFT finished it. No distortion of lower symmetry was looked for, except any that an order of spins or orbitals brings, so the crystal may be unstable against one.", "The hull is built from a list of measured and predicted phases of these elements, in the same method. Most of those were relaxed by a learned potential and then loosely by DFT, which in a few left the potential's cell as it was.", "In our tests the cohesive energies of 22 transition metals missed by 0.4 eV per atom on average, and a compound carries its elements' errors in proportion.", "The states at the Fermi level are averaged over about 0.1 eV.", "Our list of phases has no other structure of this formula, so none was compared."], "structure": {"cell": {"a": 7.09}, "sites": [["Y", "4a", 0, 0, 0], ["Sc", "4b", 0.5, 0.5, 0.5], ["Mg", "4c", 0.25, 0.25, 0.25], ["Ga", "4d", 0.75, 0.75, 0.75]], "relaxed_in": "r²SCAN", "before_relaxation": {"source": "a calculated one from the Alexandria database", "space_group": "F-43m", "cell": {"a": 7.104}, "sites": [["Y", "4a", 0, 0, 0], ["Sc", "4b", 0.5, 0.5, 0.5], ["Mg", "4c", 0.25, 0.25, 0.25], ["Ga", "4d", 0.75, 0.75, 0.75]]}}, "values": {"formation_energy_eV_per_atom": -0.365, "energy_above_hull_meV_per_atom": 88, "cohesive_energy_eV_per_atom": 3.54, "band_gap_eV": 0.0, "states_at_fermi_level_per_eV_per_atom": 0.62, "unenhanced_sommerfeld_coefficient_mJ_per_K2_per_mol_of_atoms": 1.47, "density_g_per_cm3": 4.25, "volume_Å3_per_atom": 22.28, "magnetic_order": "none", "dimensions_of_bonding": 3, "is_polar": false, "nearest_neighbours_Å": {"Sc–Mg": 3.07, "Y–Ga": 3.07, "Y–Mg": 3.07}, "neighbours": {"Y": "4 Mg at 3.07 Å, 4 Ga at 3.07 Å and 6 Sc at 3.55 Å", "Sc": "4 Mg at 3.07 Å, 4 Ga at 3.07 Å and 6 Y at 3.55 Å", "Mg": "4 Y at 3.07 Å and 4 Sc at 3.07 Å", "Ga": "4 Y at 3.07 Å and 4 Sc at 3.07 Å"}, "shortest_distances_of_other_pairs_Å": {"Mg–Ga": 3.55}, "lowest_mixture_of_other_formulas": [{"formula": "YMg2", "space_group": "P6_3/mmc", "share_of_atoms": 0.3, "formation_energy_eV_per_atom": -0.108, "structure_is_from": "the Materials Project"}, {"formula": "YScGa", "space_group": "Pnma", "share_of_atoms": 0.3, "formation_energy_eV_per_atom": -0.575, "structure_is_by_analogy": true}, {"formula": "Sc3Ga2", "space_group": "I4/mcm", "share_of_atoms": 0.25, "formation_energy_eV_per_atom": -0.643, "structure_is_from": "the Materials Project"}, {"formula": "YMgGa", "space_group": "P-62m", "share_of_atoms": 0.15, "formation_energy_eV_per_atom": -0.58, "structure_is_from": "the Materials Project"}], "energy_above_that_mixture_meV_per_atom": 88}, "notes_on_the_results": {"notes": ["The formation energy is relative to hcp Y (ferromagnetic in r²SCAN, unlike the real metal; the moments lower that metal by about 40 meV per Y atom), hcp Sc (ferromagnetic in r²SCAN, unlike the real metal; the moments lower that metal by about 40 meV per Sc atom), hcp Mg and α-Ga.", "No lower state came from starting with parallel or opposed spins."]}, "run_times": {"relaxation_and_ground_state": ["The learned potential PET-MAD, first guess at the structure, which DFT may not use (4 atoms): 8 s on 4 vCPUs (AMD EPYC).", "r²SCAN single point, 9 runs: from 4 s (4 atoms, 5×5×5 k-mesh, spin-polarised) to 32 s (8 atoms, 256 k-points, spin-polarised, light settings) on 4 vCPUs (AMD EPYC), summing to 94 s.", "r²SCAN relaxation, 2 runs (4 atoms): 5 s (432 k-points, 4 steps) and 11 s (13×13×13 k-mesh, 3 steps) on 4 vCPUs (AMD EPYC).", "r²SCAN single point with band energies (4 atoms, 8×8×8 k-mesh, bands at 96 k-points): 11 s on 4 vCPUs (AMD EPYC).", "Together these used 8.6 vCPU-minutes."]}}